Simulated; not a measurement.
{"formula": "CuMnTe4", "space_group": "P2/m", "property": "surface energy and work function", "of": {"face": "(1 0 0)", "termination": "Te, with Te at 0.48 Å and CuMn at 1.70 Å beneath it as cut"}, "method": {"name": "r²SCAN+rVV10 on a slab", "program": "dft", "known_error": "In our r²SCAN tests on four faces of Fe and Ni, work functions were 0.25 to 1.0 eV too low, and Fe's mean surface energy matched measurement; other magnets' are untested."}, "notes": ["The slab was started in the crystal's magnetic order, and no other was tried at the face.", "The surface stress is rough: in our test on one face of a metal, it went from 0.8 to 1.9 N/m with the mesh and the thickness.", "The moments are sizes, for each element's outermost atoms, however deep those lie. Each is within a sphere whose radius is about 0.4 of its atom's shortest bond, so a change in that bond at the face changes the value by that alone.", "The cut breaks 3.6 Te–Te (2.85 Å) bonds per nm², for the two new faces together.", "The slab is bare and stoichiometric. A learned potential (PET-OMat) chose its cut and starting positions, from which r²SCAN+rVV10 relaxed it. A reconstruction may have been missed, and no other thickness was tried.", "The values leave out spin–orbit coupling.", "The remaining notes are on the crystal's structure and ground state.", "r²SCAN+rVV10 can give a metal moments that are too large, or that the real one lacks, and can choose the wrong order."], "caution": "Some of these results are doubtful; see the notes after them.", "structure": {"cell": {"a": 5.572, "b": 3.956, "c": 7.104, "beta": 91.07}, "sites": [["Cu", "1a", 0, 0, 0], ["Mn", "1f", 0, 0.5, 0.5], ["Te", "2m", 0.3053, 0, 0.3672], ["Te", "2n", 0.2185, 0.5, 0.8475]], "relaxed_in": "r²SCAN+rVV10", "starting_structure": "a calculated one from the Alexandria database", "slab": {"atoms": 12, "thickness_A": 11.1, "surface_cell": {"a": 3.96, "b": 7.1, "gamma": 90.0}}}, "values": {"surface_energy_J_per_m2": 0.28, "work_function_eV": 5.13, "tensile_surface_stress_averaged_over_directions_N_per_m": 0.7, "outer_atoms_move_out_from_slab_middle_A": {"Te": 0.07}, "moment_within_spheres_of_topmost_atoms_μB": {"Mn": 3.84}, "their_moment_within_spheres_in_the_crystal_μB": {"Mn": 3.91}}, "ground_state": {"method": "r²SCAN+rVV10", "program": "dft", "energy_above_hull_meV_per_atom": 38, "magnetic_order": "ferromagnetic", "kind_of_order_is_decided_in_this_method": false}, "notes_on_the_results": {"notes": ["The atoms of so soft a crystal can stay where the learned potential left them, with forces under the limit, so the outer atoms' moves are unsure.", "The remaining notes are on the crystal's structure and ground state.", "Another structure of this formula, one built by analogy with a form of CuMnSe₄, in space group P2_1/c, lies 17 meV per atom below the crystal.", "The magnetic order is undecided, since the lowest states are too close to rank with confidence."]}, "run_times": {"this_property": ["The learned potential PET-OMat, first guess at the structure, which DFT may not use (6 atoms): 9 s on 4 vCPUs (AMD EPYC).", "The learned potential PET-OMat, screening and relaxations of candidate slabs, 3 runs (at most 96 atoms): from 55 s (1 face) to 4.8 min (13 faces) on 16 vCPUs (AMD EPYC), summing to 7.3 min.", "r²SCAN+rVV10 relaxation in a fixed cell, 6 runs (spin-polarised, cell with vacuum): from 31 s (12 atoms, 70 k-points, 6 steps) to 3.9 min (36 atoms, 25 k-points, 7 steps) on 16 vCPUs, summing to 15 min.", "r²SCAN+rVV10 single point, 12 runs (spin-polarised): from 25 s (6 atoms, 1,400 k-points) to 6.6 min (36 atoms, 49 k-points, cell with vacuum) on 16 vCPUs, summing to 23 min.", "Together these used 12 vCPU-hours.", "These runs were for 6 cuts of its faces together."]}}